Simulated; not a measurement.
{"material": "amorphous Sb₅Se₉₀Te₅", "family": "selector and phase-change alloys", "design": {"base": "Se", "second": "Te", "second_percent": 5, "third": "Sb", "third_percent": 5, "fourth": null, "fourth_percent": 0}, "nominal_atomic_percent": {"Sb": 5.0, "Se": 90.0, "Te": 5.0}, "method": "One cell of this glass, which learned potentials quenched from the melt and DFT then relaxed. One cell's values scatter about the glass's. The melts were cooled under a load, which was chosen to bring six trial glasses near their measured densities. So fast a quench leaves more disorder than a real glass has, and the composition may really crystallise or unmix. VASP then calculated the cells in r²SCAN+rVV10 at one k-point, without spin. A cell counts as relaxed if no force is over 0.15 eV/Å. A learned potential proposes how the ions follow a strain or a field, and directions in which it slides are pinned. That can leave one cell's modulus a fifth too high. The moduli are Voigt's averages, an upper bound. Neighbours are counted within 0.4 Å of the sum of their covalent radii but not across four-membered rings, and their means are over the atoms. The mean bond length averages each kind of bond's median. The formation energy is from the elements' crystals and molecules, whose runs had their own cutoff and k-meshes, with no correction. The electrons' responses are plain r²SCAN's. The spectrum is of independent electrons on a finer mesh, with the empty bands raised by HSE06's shift. Tauc's line is fitted where α is 100,000 to 400,000 per cm. The index is at 1550 nm, from that spectrum alone. The index leaves out the defects' absorption, below the Tauc gap or under 0.25 eV in r²SCAN. A nearly gapless cell's index can be a fifth from the others'.", "check_against_measurements": {"summary": "Against measurements on chalcogenide films and glasses, this method's mean error, and its root-mean-square error in a change, were: density 3% low and 4% (32 cases, and 1 with no value); Young's modulus 14% low and 20% (32 cases); index 7% high and 11% (18 cases); dielectric constant κ 4% high and 24% (8 cases, and 2 with no value); Tauc gap 22% low and 29% (27 cases). Over amorphous materials of all sorts, they were 1% high and 2% for 50 bond lengths, and 1% high and 13% for 53 coordination numbers. Between like materials the Tauc gap did no better than predicting no change. There were too few cases to judge dielectric constant κ. No formation energy or thermal conductivity was compared.", "properties": {"density": {"bar": "met", "least_change_taken_as_resolved": "10%"}, "Young's modulus": {"bar": "missed, with an error in a change of 20%, against a bar of 13% and 44% for predicting no change", "least_change_taken_as_resolved": "22%"}, "refractive index": {"bar": "missed, with an error in a change of 11%, against a bar of 3.5% and 22% for predicting no change", "least_change_taken_as_resolved": "13%"}, "mean bond length": {"bar": "missed, with an error in a change of 2.7% among films, against a bar of 2% and 22% for predicting no change", "least_change_taken_as_resolved": "4%"}, "mean coordination number": {"bar": "missed, with an error in a change of 13% (15% among films), against a bar of 10% and 69% for predicting no change", "least_change_taken_as_resolved": "17%"}}, "failed": {"Tauc gap, between like materials": "an error in a change of 29%, against a bar of 9% and 24% for predicting no change"}}, "atoms_in_the_cell": {"Sb": 6, "Se": 91, "Te": 5}, "density_g_per_cm3": 4.501, "youngs_modulus_gpa": 14.605, "mean_coordination": 2.098, "mean_bond_length_angstrom": 2.435, "formation_energy_ev_per_atom": 0.069, "bulk_modulus_gpa": 10.478, "shear_modulus_gpa": 5.761, "failures": [], "structure_from_the_learned_potential": {"cubic_cell_side_angstrom": 14.649, "positions_angstrom": {"Sb": [[2.07, 13.797, 6.204], [0.027, 5.046, 0.634], [10.899, 11.033, 14.198], [14.607, 6.656, 3.845], [6.058, 9.319, 6.226], [1.127, 2.611, 12.559]], "Se": [[9.305, 2.604, 10.82], [6.697, 0.803, 9.203], [8.531, 13.837, 1.058], [6.152, 1.691, 2.569], [7.849, 9.763, 1.959], [2.233, 3.828, 8.714], [14.312, 12.761, 3.155], [2.017, 6.232, 8.575], [5.07, 3.713, 6.509], [14.22, 13.735, 6.911], [6.925, 2.566, 13.61], [10.461, 0.529, 10.948], [9.013, 6.931, 4.328], [4.261, 10.448, 4.664], [10.095, 8.473, 11.146], [6.81, 10.381, 11.705], [1.922, 8.31, 2.859], [13.078, 4.434, 4.964], [9.544, 12.417, 8.463], [13.253, 6.414, 7.254], [12.385, 7.471, 0.469], [4.954, 3.731, 2.153], [13.667, 10.544, 3.507], [4.211, 0.916, 12.88], [9.92, 1.317, 4.321], [1.309, 8.898, 11.17], [2.135, 11.42, 7.235], [1.19, 2.848, 1.616], [9.773, 8.318, 6.081], [1.81, 10.597, 0.658], [13.118, 11.107, 8.925], [5.833, 13.751, 7.889], [2.087, 5.409, 4.729], [14.411, 8.121, 6.001], [11.163, 12.112, 11.813], [5.572, 8.327, 14.594], [14.238, 10.348, 14.484], [5.821, 5.511, 5.219], [7.22, 14.265, 11.174], [7.775, 3.508, 3.531], [8.438, 11.995, 14.212], [5.968, 8.889, 10.116], [5.273, 5.327, 9.64], [6.695, 5.637, 11.434], [3.716, 2.241, 5.284], [8.811, 1.739, 6.397], [9.379, 6.851, 9.579], [10.915, 14.334, 8.817], [5.273, 10.379, 13.539], [13.306, 11.226, 11.23], [10.049, 9.957, 2.511], [11.563, 3.836, 8.245], [3.324, 3.131, 0.627], [4.465, 7.274, 6.17], [5.82, 4.577, 13.375], [11.731, 9.25, 8.707], [0.411, 2.973, 7.611], [11.537, 4.681, 3.198], [13.651, 14.16, 13.266], [4.782, 10.119, 8.457], [10.969, 4.205, 10.515], [2.397, 12.458, 13.992], [12.099, 10.536, 5.284], [3.498, 7.243, 14.138], [2.965, 6.538, 1.641], [14.064, 8.28, 13.462], [11.918, 13.0, 0.955], [8.286, 8.207, 7.923], [9.094, 7.865, 13.197], [3.35, 6.706, 10.387], [13.305, 1.011, 5.939], [10.739, 6.319, 13.962], [10.53, 0.12, 0.277], [13.239, 7.522, 9.287], [12.684, 3.579, 14.434], [1.719, 12.386, 9.388], [14.392, 14.643, 11.065], [3.29, 2.303, 11.145], [1.916, 12.983, 3.728], [5.053, 13.652, 11.842], [7.102, 7.902, 3.445], [12.005, 2.786, 1.903], [5.128, 12.639, 4.513], [13.928, 2.301, 10.794], [8.415, 4.741, 1.625], [9.009, 3.25, 14.592], [0.965, 5.229, 12.874], [5.552, 12.9, 2.166], [4.378, 0.122, 1.506], [11.579, 14.404, 4.745], [10.34, 11.663, 4.237]], "Te": [[1.206, 3.048, 5.057], [1.026, 14.443, 0.178], [9.418, 4.157, 6.898], [7.894, 12.853, 6.594], [2.875, 10.802, 11.018]]}}, "structure_relaxed_by_dft": {"cubic_cell_side_angstrom": 14.668, "positions_angstrom": {"Sb": [[2.121, 13.956, 6.447], [0.039, 4.902, 0.611], [11.012, 11.003, 14.324], [14.624, 6.778, 3.989], [5.714, 9.149, 5.51], [1.245, 2.542, 12.454]], "Se": [[9.367, 2.547, 10.811], [6.682, 0.724, 9.082], [8.66, 13.986, 0.955], [6.237, 1.768, 2.53], [7.986, 9.949, 1.95], [2.149, 3.992, 8.507], [14.268, 13.062, 3.498], [1.984, 6.382, 9.034], [4.907, 3.352, 6.295], [14.239, 13.89, 7.124], [7.018, 2.553, 13.599], [10.615, 0.529, 10.859], [8.656, 6.957, 4.6], [3.907, 10.496, 4.207], [10.017, 8.729, 11.124], [6.833, 10.292, 11.965], [1.979, 8.345, 2.889], [12.997, 4.593, 5.024], [9.518, 12.381, 8.559], [13.276, 6.584, 7.327], [12.482, 7.34, 0.422], [5.055, 3.788, 2.058], [13.97, 10.737, 3.439], [4.364, 1.028, 12.778], [9.924, 1.473, 4.35], [1.313, 9.034, 11.023], [2.086, 11.475, 7.302], [1.313, 2.752, 1.558], [9.301, 8.588, 6.161], [1.799, 10.632, 0.737], [13.188, 11.162, 9.051], [5.845, 13.671, 7.775], [2.051, 5.355, 4.641], [0.048, 8.19, 6.188], [11.239, 12.069, 11.961], [5.591, 8.267, 0.044], [14.312, 10.294, 14.5], [5.765, 5.248, 5.308], [7.278, 14.266, 11.071], [7.88, 3.653, 3.378], [8.529, 11.927, 14.4], [5.732, 8.759, 10.571], [5.602, 5.202, 9.571], [6.88, 5.697, 11.462], [3.487, 2.129, 4.858], [8.696, 1.798, 6.382], [9.266, 7.107, 9.547], [10.884, 14.323, 8.7], [5.357, 10.416, 13.825], [13.367, 11.062, 11.359], [10.122, 9.741, 2.688], [11.427, 4.03, 8.128], [3.428, 3.257, 0.509], [4.37, 7.081, 6.26], [5.929, 4.581, 13.349], [11.661, 9.439, 8.636], [0.35, 3.116, 7.414], [11.54, 4.757, 3.165], [13.733, 14.105, 13.311], [4.575, 10.105, 8.988], [10.924, 4.247, 10.442], [2.512, 12.387, 13.963], [12.427, 10.288, 5.198], [3.489, 7.269, 14.205], [2.929, 6.51, 1.67], [14.184, 8.151, 13.552], [11.968, 12.975, 1.091], [7.904, 8.336, 8.059], [9.157, 7.914, 13.186], [3.538, 5.944, 10.656], [13.128, 1.044, 6.164], [10.836, 6.336, 13.787], [10.719, 0.04, 0.125], [13.007, 7.625, 9.371], [12.718, 3.392, 14.505], [1.793, 12.598, 9.379], [14.359, 14.586, 11.083], [3.37, 2.261, 10.972], [1.842, 13.544, 3.867], [5.163, 13.676, 11.915], [6.873, 7.929, 3.36], [12.104, 2.763, 2.032], [5.144, 12.547, 4.459], [13.928, 2.236, 10.827], [8.628, 4.815, 1.452], [9.145, 3.277, 14.454], [0.938, 5.152, 12.856], [5.664, 12.993, 2.163], [4.443, 0.174, 1.525], [11.531, 14.503, 4.784], [10.541, 11.448, 4.353]], "Te": [[0.965, 3.065, 4.815], [1.178, 14.401, 0.064], [9.176, 4.227, 6.962], [7.951, 12.686, 6.602], [2.954, 10.798, 10.943]]}}, "run_times": ["melt and quench on a learned NEP in LAMMPS, and an anneal on PET-MAD-S 1.6, 6 runs (97 to 102 atoms): 864 to 1,047 s each on 4 vCPUs (AMD EPYC).", "r²SCAN+rVV10 relaxation in VASP, 6 runs (97 to 102 atoms): 481 to 3,377 s each on 16 vCPUs (AMD EPYC, Intel Xeon).", "r²SCAN response to a field in VASP, 3 runs (97 to 102 atoms): 1,640 to 2,433 s each on 16 vCPUs (AMD EPYC, Intel Xeon).", "r²SCAN+rVV10 force constants in VASP, 2 runs (97 to 102 atoms): 324 to 562 s each on 16 vCPUs (AMD EPYC).", "r²SCAN+rVV10 elastic constants in VASP, 5 runs (97 to 102 atoms): 701 to 1,330 s each on 16 vCPUs (AMD EPYC, Intel Xeon).", "HSE06 levels in VASP, 4 runs (97 to 102 atoms): 132 to 1,273 s each on 16 vCPUs (AMD EPYC, Intel Xeon).", "r²SCAN optical spectrum in VASP, 4 runs (97 to 102 atoms): 319 to 632 s each on 16 vCPUs (AMD EPYC, Intel Xeon).", "r²SCAN response to a field in VASP, with no result: 83 s on 16 vCPUs (AMD EPYC).", "r²SCAN+rVV10 force constants in VASP, with no result: 538 s on 16 vCPUs (AMD EPYC).", "r²SCAN+rVV10 elastic constants in VASP, with no result: 323 s on 16 vCPUs (AMD EPYC)."]}